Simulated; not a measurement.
{"formula": "Y2B3C", "space_group": "Pmm2", "property": "electric field gradients and quadrupole couplings", "method": {"name": "r²SCAN", "program": "our DFT code", "known_error": "In our tests on 74 crystals, 83 quadrupole couplings of various elements lay typically 10% from the measured ones, and within 25% four times in five, though small ones can be far off."}, "notes": ["The gradients are for atoms at rest. Vzz is the tensor's principal value of largest size. A coupling is the size of eQVzz/h, for the isotope's tabulated quadrupole moment Q (Stone, IAEA, INDC(NDS)-0833, 2021). A site's number counts its element's sites in the structure's order."], "caution": "Some of these results are doubtful; see the notes after them.", "structure": {"cell": {"a": 3.17, "b": 3.916, "c": 5.486}, "sites": [["Y", "1a", 0, 0, 0], ["Y", "1c", 0.5, 0, 0.4911], ["B", "1b", 0, 0.5, 0.3253], ["B", "1b", 0, 0.5, 0.668], ["B", "1d", 0.5, 0.5, 0.8352], ["C", "1d", 0.5, 0.5, 0.1563]], "relaxed_in": "r²SCAN", "starting_structure": "a calculated one from the Alexandria database"}, "values": {"sites": {"Y1": {"Vzz_1e21_V_per_m2": 4.76, "asymmetry": 0.01}, "Y2": {"Vzz_1e21_V_per_m2": 3.95, "asymmetry": 0.59}, "B1": {"Vzz_1e21_V_per_m2": 0.76, "asymmetry": 0.36, "Vzz_axis": "along a", "isotope": "11B", "quadrupole_coupling_size_MHz": 0.748, "highest_NQR_line_MHz": 0.382}, "B2": {"Vzz_1e21_V_per_m2": 0.47, "asymmetry": 0.77, "Vzz_axis": "along b", "isotope": "11B", "quadrupole_coupling_size_MHz": 0.463, "highest_NQR_line_MHz": 0.253}, "B3": {"Vzz_1e21_V_per_m2": -0.67, "asymmetry": 0.09, "Vzz_axis": "along a", "isotope": "11B", "quadrupole_coupling_size_MHz": 0.653, "highest_NQR_line_MHz": 0.327}, "C": {"Vzz_1e21_V_per_m2": 0.84, "asymmetry": 0.78}}}, "ground_state": {"method": "r²SCAN", "program": "our DFT code", "energy_above_hull_meV_per_atom": 123, "magnetic_order": "none"}, "repeats": [{"of": "a calculation of field gradients", "report": ["Electric field gradients at B, by VASP in r²SCAN, for the crystal at rest. Vzz is the tensor's principal value of largest size, in 10²¹ V/m², and η its asymmetry. C_Q is the size of eQVzz/h, for ¹¹B, which has spin 3/2 and Q = +40.59 mb. Every atom is held where it was in our DFT code's calculation of the field gradients.", "B1: Vzz = +0.75 along a and η = 0.16, so ¹¹B has C_Q = 0.737 MHz and its NQR line at 0.370 MHz.", "B2: Vzz = +0.61 along b and η = 0.62, so ¹¹B has C_Q = 0.598 MHz and its NQR line at 0.317 MHz.", "B3: Vzz = −0.75 along a and η = 0.18, so ¹¹B has C_Q = 0.736 MHz and its NQR line at 0.370 MHz.", "Of these sites B1 counts, since its gradient is the largest.", "Vzz at other sites: Y1 +4.61, Y2 +3.85, C +0.84.", "In our tests in r²SCAN, gradients of under 10²¹ V/m² differed between the two codes by 0.09 × 10²¹ or more at one site in ten.", "The number of sites follows from the structure, which the repeat holds, so it isn't checked."]}], "notes_on_the_results": {"notes": ["By Löwdin's projections, B1's p orbital along the axis of Vzz holds 0.71 electrons, and the two across it 0.87 each on average; B2's p orbital along the axis of Vzz holds 0.86 electrons, and the two across it 0.86 each on average; B3's p orbital along the axis of Vzz holds 0.88 electrons, and the two across it 0.82 each on average. These counts move charge from anions to cations, so they compare only between sites with like neighbours, and to about 0.03 electron. In our tests an imbalance of under 0.2 electron followed the gradient poorly.", "At Y1, Y2 and C, a coarser mesh of k-points may change the gradient by up to a quarter, or by 0.04 × 10²¹ V/m² where it is small."]}, "run_times": {"this_property": ["Our DFT code, r²SCAN single point with electric field gradients (6 atoms, 5,700 k-points): 13 s on 16 vCPUs (Intel Xeon).", "Our DFT code, r²SCAN single point with electric field gradients (6 atoms, 2,560 k-points): 24 s on 4 vCPUs (Intel Xeon).", "Our DFT code, r²SCAN single point (6 atoms, 1,296 k-points): 39 s on 4 vCPUs (Intel Xeon).", "Together these used 7.7 vCPU-minutes."]}}